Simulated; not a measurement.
{"formula": "V2RuGa", "space_group": "F-43m", "property": "orbital make-up of the electronic states", "method": {"name": "r²SCAN, with Löwdin's projections of the states", "program": "our DFT code", "known_error": "In our tests on 61 crystals, our DFT code and VASP agreed within 0.05 eV on a centre and 1 point on a share nine times in ten, but another choice of orbitals often changes a share by 10 to 60% of itself, and typically moves a centre by 0.1 eV, or by 0.3 for an early metal's d and 0.7 for a metal's p."}, "notes": ["Our DFT code projects the states on free atoms' orbitals, made orthogonal by Löwdin's method, and our own script averages over energy, so counts and shares are approximate.", "A shell's centre is the mean energy of the middle 80% of its filled states, over all its element's atoms, and its marks are the means around their 10% and 90% points. Its count includes its share of the bonds, so a formally empty shell has one too.", "Energies are from the Fermi level, and states are counted down to −12 eV, or −17 for V 3d, Ga 4s and Ga 4p. A shell may have gaps between its marks, so its centre is a mean and needn't be a level. Weight in a distant band can pull a mark far out, and the centre too.", "Densities of states are of both spins, and are converged to about 5%, except beside narrow peaks and in dips. Those at the Fermi level are averaged over about 0.1 eV, so beside a steep edge they take in its tail.", "The rest of the states lies in shells that aren't named, such as most elements' outer s, or in no orbital, as between the atoms. Most metals' empty p shells aren't projected on, so their neighbours' counts and shares take in part of that weight.", "The remaining notes are on the crystal's structure and ground state.", "r²SCAN can give a metal moments that are too large, or that the real one lacks, and can choose the wrong order.", "r²SCAN's large moments on V made several metals' volumes over 5% too large in our tests."], "values": {"filled_shells": {"V 3d": {"electrons_per_atom": 3.9, "centre_eV": -2.0, "lower_mark_eV": -4.2, "upper_mark_eV": -0.7}, "Ru 4d": {"electrons_per_atom": 7.4, "centre_eV": -2.84, "lower_mark_eV": -4.6, "upper_mark_eV": -1.2}, "Ga 4s": {"electrons_per_atom": 1.2, "centre_eV": -7.63, "lower_mark_eV": -8.8, "upper_mark_eV": -3.3}, "Ga 4p": {"electrons_per_atom": 2.6, "centre_eV": -3.43, "lower_mark_eV": -5.4, "upper_mark_eV": -1.2}}, "states_at_the_fermi_level_per_eV_per_atom": 0.34, "mean_states_per_eV_per_atom_in_ranges_from_the_fermi_level": {"−1.5 to 0 eV": 0.82, "−0.3 to 0 eV": 0.39, "0 to 0.3 eV": 0.48, "0 to 1.5 eV": 0.94}, "shares_at_the_fermi_level_percent": {"V 3d": 72, "Ru 4d": 18, "Ga 4p": 4, "Ga 4s": 1, "the rest": 5}, "states_at_the_fermi_level_per_eV_per_atom_of_its_element": {"V 3d": 0.49, "Ru 4d": 0.24, "Ga 4s": 0.02, "Ga 4p": 0.051}}, "structure": {"cell": {"a": 6.029}, "sites": [["V", "4a", 0, 0, 0], ["V", "4c", 0.25, 0.25, 0.25], ["Ru", "4b", 0.5, 0.5, 0.5], ["Ga", "4d", 0.75, 0.75, 0.75]], "relaxed_in": "r²SCAN", "starting_structure": "a calculated one from the Open Quantum Materials Database"}, "ground_state": {"method": "r²SCAN", "program": "our DFT code", "energy_above_hull_meV_per_atom": 13, "magnetic_order": "ferromagnetic"}, "notes_on_the_results": {"notes": ["Within 1.5 eV of the Fermi level the density of states, per eV and atom and averaged over about 0.1 eV, is highest (2.22) at the upper end of that range. Within 1.5 eV of the Fermi level it is lowest (0.34) at the Fermi level."]}, "run_times": {"this_property": ["Our DFT code, r²SCAN single point with density of states (4 atoms, 10×10×10 k-mesh, 19×19×19 k-mesh for the density of states, spin-polarised): 60 s on 4 vCPUs (Intel Xeon)."]}}